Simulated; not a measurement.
{"material": "amorphous Hf₇₈Zr₂₂ oxide", "nominal_atomic_percent": {"Hf": 26.0, "O": 66.67, "Zr": 7.33}, "how_its_cells_were_made": "The learned potential PET-MAD-S 1.6 cooled 6 melts of about 100 atoms (starting temperature 4100 to 4400 K) at 91 to 290 K/ps, with its pressure corrected to DFT's, to 45% of their starting temperature, and then to 300 K in a few ps. VASP, in r²SCAN+rVV10 without spin, then relaxed each glass's atoms and volume at 0 K. Springs kept the hot anions from pairing. So fast a quench leaves more disorder than a real glass has, and the composition may really crystallise or unmix.", "cell": "Number 1 of 6. One cell's values scatter about the glass's.", "atoms_in_the_cell": {"Hf": 26, "O": 66, "Zr": 7}, "structure": {"method": "A learned potential's quench, last relaxed in r²SCAN+rVV10 by our DFT code.", "cubic_cell_side_angstrom": 10.666, "positions_angstrom": {"Hf": [[5.31, 4.27, 3.85], [4.31, 3.5, 9.4], [1.65, 7.88, 8.91], [4.9, 1.11, 1.47], [8.76, 8.84, 10.08], [6.96, 8.54, 7.21], [8.94, 9.13, 4.4], [0.59, 5.67, 4.27], [1.7, 8.83, 4.99], [10.04, 1.71, 4.77], [0.46, 8.44, 1.93], [1.51, 2.78, 7.07], [8.6, 0.83, 1.98], [6.34, 0.75, 4.63], [4.94, 8.98, 9.87], [9.54, 6.63, 7.49], [3.21, 1.18, 4.33], [8.06, 5.37, 4.52], [7.29, 7.23, 1.78], [1.06, 4.67, 9.68], [1.31, 2.82, 2.12], [1.91, 0.24, 10.18], [3.26, 5.84, 0.99], [10.26, 10.03, 7.29], [5.56, 7.53, 4.52], [7.63, 3.39, 6.97]], "O": [[3.59, 10.36, 0.69], [6.69, 0.77, 2.43], [6.39, 6.01, 3.39], [1.27, 1.99, 4.07], [9.66, 9.82, 2.53], [5.61, 7.53, 8.56], [8.85, 0.06, 0.09], [1.63, 6.46, 10.43], [8.21, 2.23, 8.65], [0.77, 1.48, 0.6], [4.77, 0.3, 5.66], [6.64, 4.31, 5.53], [2.67, 4.22, 8.18], [4.75, 5.37, 10.19], [5.03, 1.81, 8.31], [3.12, 7.03, 7.88], [10.53, 10.16, 5.19], [7.48, 5.55, 0.58], [9.01, 8.48, 6.41], [3.72, 8.34, 4.43], [3.2, 2.23, 6.17], [9.67, 5.96, 5.61], [5.96, 4.2, 8.28], [5.1, 2.65, 0.29], [7.05, 1.5, 6.42], [4.21, 4.93, 2.4], [1.46, 4.67, 2.77], [10.24, 8.31, 8.8], [6.84, 6.92, 6.02], [2.42, 10.53, 5.77], [0.63, 6.03, 8.15], [5.65, 8.23, 2.58], [2.5, 1.56, 8.69], [5.9, 0.07, 10.44], [9.07, 3.35, 5.46], [1.11, 8.75, 7.03], [2.56, 3.96, 0.18], [0.18, 3.19, 8.62], [3.07, 9.57, 8.88], [0.04, 1.43, 6.67], [3.09, 1.94, 2.26], [0.16, 0.3, 9.02], [1.15, 9.1, 0.12], [1.36, 4.35, 5.78], [6.78, 9.34, 5.12], [6.87, 8.32, 0.12], [9.52, 5.23, 3.07], [4.44, 10.6, 3.19], [1.84, 6.81, 5.36], [8.29, 2.38, 0.63], [4.07, 7.75, 0.51], [0.07, 7.8, 3.9], [9.84, 2.35, 2.71], [10.41, 3.93, 0.41], [5.03, 2.3, 4.01], [8.16, 7.51, 3.58], [4.43, 5.69, 5.17], [2.2, 7.29, 2.22], [7.28, 3.79, 3.06], [5.55, 9.94, 7.93], [8.43, 0.56, 4.22], [8.18, 10.02, 8.23], [8.4, 5.05, 8.04], [9.31, 7.73, 1.01], [1.8, 9.71, 3.03], [8.0, 7.4, 8.66]], "Zr": [[8.62, 4.09, 1.61], [3.63, 8.87, 2.34], [6.73, 0.86, 8.76], [9.83, 1.98, 9.9], [6.59, 5.84, 9.26], [2.95, 5.64, 6.55], [3.77, 0.43, 7.35]]}}, "density": {"method": "The volume that VASP's r²SCAN+rVV10 gave after the learned potential's quench.", "known_error": "It was 4% from the measured density (root mean square) in 45 oxide glasses and dense films.", "g_per_cm3": 8.67}, "thermal_conductivity": {"method": "Calculated by the harmonic theory of Allen and Feldman, in r²SCAN+rVV10 without spin, by our plane-wave PAW DFT code. That relaxed the cell's atoms again at its volume, to 0.003 eV/Å, and found its force constants by perturbation theory, at 500 eV and Γ. They were interpolated to 4×4×4 wavevectors, with the long-ranged forces of the Born charges. A mode's diffusivity sums its couplings to the others by the heat flux, and we gave that sum's delta function a Gaussian's standard deviation of 1.1 meV, which is four spacings of the lower half of the modes. The modes have Bose–Einstein statistics, and the structure is frozen at every temperature. Anharmonicity, the long free paths of sound waves, any electrons' heat and a film's interfaces are left out.", "known_error": "It usually reads low, and it failed its check on films. For about 55 bulk oxide glasses at room temperature, it gave a median 0.8 of the measured value, and 0.65 to 1.1 for eight in ten. About a quarter of those were measured as diffusivities, which we multiplied by our own heat capacities. For 19 oxide and nitride films the median was 0.8 too, but that range was 0.5 to 1.6, and it predicted the changes between one laboratory's films no better than assuming none. In–Zn and In–Ga–Zn oxides read 0.45 to 0.75, and no oxide of Hf or Zr could be checked. Other temperatures are nearly unchecked, and the cold values can be much lower still, as Si₃N₄'s was at 100 K.", "at_300_k_w_per_m_k": 0.867, "along_x_y_and_z_at_300_k_w_per_m_k": [0.867, 0.818, 0.914], "by_temperature_w_per_m_k": {"100 K": 0.416, "150 K": 0.584, "200 K": 0.71, "250 K": 0.801, "300 K": 0.867, "400 K": 0.948, "500 K": 0.993, "600 K": 1.02}}, "dielectric_response": {"method": "Perturbation theory in r²SCAN+rVV10 by our DFT code, on a shifted 2×2×2 mesh, with the ions' part from the harmonic modes at Γ. One soft mode can dominate that part in a cell.", "known_error": "These weren't themselves checked against measurements. In 356 oxide cells both constants were a median 2% above those of a method in VASP, whose static constant erred by about 25% against measured oxides. That one was 1.6 to 1.8 times too high for five of nine films with much La or Zr, and only 0.4 to 0.6 of the four highest measured constants, those of Nb₂O₅, SrTa₂O₆, LaLuO₃ and a bismuth borate.", "electronic_dielectric_constant": 4.5, "static_dielectric_constant": 21.1, "mean_born_charges_e": {"Hf": 5.06, "O": -2.53, "Zr": 5.09}}, "notes_on_the_results": {"remarks": ["1 of the 6 melts showed Bragg peaks at first, and ended amorphous only when cooled again, faster."]}, "run_times": ["r²SCAN+rVV10 relaxation, perturbation theory with a field and Allen–Feldman sums in our DFT code (99 atoms): 756 s on 16 vCPUs (AMD EPYC)."]}